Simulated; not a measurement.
{"formula": "Ag3RhF7", "space_group": "Cm", "property": "magnetic moments under pressure", "method": {"name": "r²SCAN, from cells of slightly less and more volume with the shape and atoms relaxed, at 0 K", "program": "dft", "known_error": "In our tests of r²SCAN on three strongly magnetic metals, the net moment's fall with pressure was within 12% of the measured one in two of them, but three times too small in YFe₂, and in 29 crystals whose d ln m/d ln V was 1 or more, another meta-GGA found no magnetic order in half, and typically differed by a factor of two in the rest."}, "notes": ["The remaining notes are on the crystal's structure and ground state.", "Without a U, r²SCAN can turn an insulating oxide or halide with moments into a metal.", "r²SCAN can give a metal moments that are too large, or that the real one lacks, and can choose the wrong order."], "values": {"log_moment_slope_with_log_volume": -0.07, "hydrostatic_bulk_modulus_GPa": 41.5}, "structure": {"cell": {"a": 8.089, "b": 7.435, "c": 6.03, "beta": 122.2}, "sites": [["Ag", "2a", 0, 0, 0], ["Ag", "4b", 0.0023, 0.2464, 0.4358], ["Rh", "2a", 0.5024, 0, 0.9455], ["F", "2a", 0.0114, 0, 0.6286], ["F", "2a", 0.3769, 0, 0.15], ["F", "2a", 0.6449, 0, 0.7664], ["F", "4b", 0.1605, 0.3022, 0.1797], ["F", "4b", 0.3457, 0.1937, 0.711]], "relaxed_in": "r²SCAN", "starting_structure": "a calculated one from the Alexandria database"}, "ground_state": {"method": "r²SCAN", "program": "dft", "energy_above_hull_meV_per_atom": 21, "magnetic_order": "ferromagnetic"}, "notes_on_the_results": {"notes": ["With 2% less and more volume (steps of 0.02 in ln V), and the shape and atoms relaxed, in the same magnetic order, the pressure changes by +0.91 and −0.75 GPa, which is a bulk modulus of 41.5 GPa. Each 1% of volume changes a by 0.35%, b by 0.18% and c by 0.70%, and the angles too.", "The integral of the spin density's size, which is 0.10 μB per atom, changes by +0.15% when squeezed and by −0.13% when stretched, so d ln m/d ln V is −0.07. The net moment doesn't change.", "The remaining notes are on the crystal's structure and ground state.", "The ground state's Fermi level lies about 0.2 eV below a gap of about 1.6 eV, with 1 hole between them for every 11 atoms."]}, "run_times": {"this_property": ["r²SCAN relaxation in a fixed cell, 9 runs (11 atoms, 567 k-points, spin-polarised): from 80 s (5 steps) to 2.1 min (6 steps) on 16 vCPUs (AMD EPYC), summing to 16 min."]}}